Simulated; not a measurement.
{"formula": "BaZnF4", "space_group": "Cmc2_1", "property": "point defect", "of": {"defect": "Ba on Zn's site"}, "method": {"name": "r²SCAN supercell at one k-point, searched from several starting structures in PBEsol, corrected for its size, and set against HSE06's band edges", "program": "VASP 6.6.1, with our DFT code for the band edges and the permittivity, and pydefect 0.10.1 for the correction"}, "notes": ["Charges from +2 to −2 were calculated, in a supercell of 48 atoms whose images lie 9.5 Å apart. There, at one mean-value k-point, away from Γ, VASP relaxed 15 defect structures with PBEsol, and then, with r²SCAN, the best at each charge that the defect held. A relaxation stops, often at its first step in the second functional, once it is predicted to gain under 4 meV more in the first or 8 meV in the second, and that gain is counted. One that runs out of steps may have up to 50 meV left. The size correction (after Kumagai and Oba) uses a static permittivity of 9.7 to 16.3 by axis.", "An electron that might trap itself beside it wasn't sought. Only the nearest neighbours are listed, so longer bonds may be left out.", "The remaining notes are on the crystal's structure and ground state.", "The gap of a halide in r²SCAN is typically 25 to 35% too narrow, by our tests."], "caution": "Some of these results are doubtful; see the notes after them.", "structure": {"cell": {"a": 4.212, "b": 14.497, "c": 5.823}, "sites": [["Ba", "4a", 0, 0.1463, 0], ["Zn", "4a", 0, 0.4122, 0.0375], ["F", "4a", 0, 0.0777, 0.5483], ["F", "4a", 0, 0.3012, 0.2394], ["F", "4a", 0, 0.3312, 0.767], ["F", "4a", 0, 0.4718, 0.3615]], "relaxed_in": "r²SCAN", "starting_structure": "a measured one from the Crystallography Open Database"}, "values": {"stable_charges": null, "transition_levels": null, "formation_energy_with_fermi_level_at_valence_band_top_eV": null, "formation_energy_with_fermi_level_in_mid_gap_eV": null}, "ground_state": {"method": "r²SCAN", "program": "our DFT code", "energy_above_hull_meV_per_atom": 2, "magnetic_order": "none"}, "notes_on_the_results": {"notes": ["The band edges are HSE06's, by our DFT code, 7.1 eV apart. Aligned by the mean electrostatic potential, HSE06's valence-band top lies 1.31 eV below r²SCAN's, and its conduction-band bottom 0.45 eV above r²SCAN's, whose gap is 5.37 eV with the supercell's settings. Unless it is said below, a deep level stays put while those edges move, so its depth changes by that edge's shift.", "The defect's levels aren't settled, since at a charge of +2 and −2 the whole cell rearranged. Started from the same rearrangement, the perfect supercell gains nothing that matters in PBEsol, so the rearrangement is the defect's own, and reaches too far for this cell.", "The study goes on without counting those runs of the defect, so none of the numbers below is settled. That leaves no calculated state at a charge of +2 and −2, though one there may be stable. It may lie far lower, so any formation energy below may be far too high, and any charge beyond those that were calculated is a guess. As the Fermi level rises through the gap, the defect's charge goes from +1 to 0, then −1. (+1/0) lies 1.67 eV above the valence-band top and 5.47 eV below the conduction-band bottom: its hole traps itself on a single Zn (one with 6 F neighbours). That comes from the closed shell's own orbital, counted from the band edge, which avoids the self-interaction that spreads such a carrier. This level moves with that edge, so HSE06's shift is no part of its depth. This study doesn't try the perfect crystal, which may trap a hole as deeply by itself. (0/−1) lies 6.76 eV above the valence-band top and 0.38 eV below the conduction-band bottom.", "At a charge of 0, it has 6 F at 2.43 to 2.58 Å, where Zn had 6 F at 1.96 to 2.11 Å, and lies 0.3 Å off the site, and 2 F atoms have moved 0.6 to 0.8 Å off their sites. At a charge of −1, with one unpaired electron and 53% of the atoms' spin on one Zn, it has 7 F at 2.44 to 2.65 Å, where Zn had 6 F at 1.96 to 2.11 Å, and lies 0.4 Å off the site, and 2 F atoms have moved 0.9 to 1.2 Å off their sites. At a charge of +1 the defect has the trapped hole. 59% of its orbital is on one Zn, with 38% in all on four F nearby. The Zn's 6 bonds to F, of 1.93 to 2.13 Å, shorten by between 0.03 and 0.17 Å.", "Formation energy, not settled: 2.61 eV with the Fermi level in mid-gap (0.94 eV at the valence-band top and 2.23 eV at the conduction-band bottom), under the conditions of growth that favour the defect most, with chemical potentials, counted from the elements at 0 K, of −10.37 eV for Ba and −5.73 eV for Zn, in equilibrium with solid BaF₂ from the Materials Project and solid Ba₆Zn₇F₂₆ from the Materials Project. These energies put the crystal 2 meV per atom above its competing phases of other formulas, which is within the functional's error, so it is taken as level with them, which narrows the chemical potentials' range or fixes them.", "At a charge of +1 the defect can capture an electron from the conduction-band bottom, which frees 5.47 eV. Its luminescence isn't settled, since its levels aren't, so these numbers are only for information. The atoms then move, by 4.5 amu^½ Å in mass-weighted distance, and give 1.68 eV to phonons, so the emission peaks at 3.79 eV. Of that relaxation, 0.64 eV is the correction for the cell's size, mostly for the ions' polarisation beyond it. The motion and its forces are only those within the cell. By the forces that set off that motion, the phonons' mean energy is 62 meV, and so the Huang–Rhys factor is 27. That makes the band 0.76 eV wide at half its height in the cold, and 0.83 eV at 300 K. The two states' parabolas cross 2.1 eV up, which is the classical barrier to capture without light. Any error in HSE06's gap passes into these energies.", "At a charge of +2 and −2 at least one starting structure didn't settle, or rearranged the whole cell, and is left out.", "These further numbers aren't settled. A state at a charge of −2 isn't counted, since the whole cell rearranged. If it is counted, then by r²SCAN's own states, at 0, −1 and −2, without the trapped one, (0/−2) lies 1.21 eV below the conduction-band bottom."], "on_the_method": {"known_error": "This sort of defect wasn't checked systematically, but donors' levels deeper than 0.1 eV were 0.4 eV from measured ones on average, and anion vacancies' 0.6 eV; formation energies were 0.5 eV off for Schottky and Frenkel pairs, nearly all in halides, and a like calculation of neutral oxygen vacancies was 0.8 eV off."}}, "run_times": {"this_property": ["Our DFT code, r²SCAN single point (12 atoms, 48 k-points): 11 s on 4 vCPUs (AMD EPYC).", "Our DFT code, HSE06 single point with band energies (12 atoms, 36 k-points, bands at 3 k-points): 51 s on 16 vCPUs (AMD EPYC).", "Our DFT code, r²SCAN single point with band energies (12 atoms, 135 k-points, bands at 4 k-points): 13 s on 4 vCPUs (AMD EPYC).", "Our DFT code, r²SCAN DFPT Γ-point phonons, permittivity and Born charges with their ground state (12 atoms, 48 k-points, further k-points of its own for the field's response): 24 s on 16 vCPUs (AMD EPYC).", "pydefect, finite-size charge corrections, 21 runs: 2 to 3 s each on 4 vCPUs (AMD EPYC), summing to 46 s.", "Its runs, timed or not, include those on the perfect crystal, and any on an element, but not those behind its hull of competing phases."]}}